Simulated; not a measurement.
{"material": "amorphous Ge₈Se₅₂Te₄₀", "nominal_atomic_percent": {"Ge": 8.0, "Se": 52.0, "Te": 40.0}, "how_its_cells_were_made": "A learned potential (a NEP) cooled 6 melts of about 100 atoms (starting temperature 1200 K) at 0.7 K/ps, under 0.3 GPa, and another, PET-MAD, annealed them. VASP, in r²SCAN+rVV10 without spin, then relaxed each glass's atoms and volume at 0 K. The melts were cooled under a load, which was chosen to bring six trial glasses near their measured densities. So fast a quench leaves more disorder than a real glass has, and the composition may really crystallise or unmix.", "cell": "Number 5 of 6. One cell's values scatter about the glass's.", "atoms_in_the_cell": {"Ge": 8, "Se": 52, "Te": 40}, "structure": {"method": "A learned potential's quench, last relaxed in r²SCAN+rVV10 by our DFT code.", "cubic_cell_side_angstrom": 14.856, "positions_angstrom": {"Ge": [[12.96, 14.27, 2.61], [3.52, 12.65, 13.97], [14.56, 6.96, 1.89], [11.84, 7.88, 14.66], [12.6, 11.5, 8.06], [2.5, 1.7, 5.28], [1.66, 8.75, 4.36], [4.89, 13.58, 2.49]], "Se": [[13.91, 3.49, 4.98], [10.53, 7.15, 12.87], [10.92, 12.47, 9.44], [12.95, 9.25, 8.75], [3.06, 10.08, 9.65], [12.97, 1.47, 1.31], [6.31, 7.86, 1.11], [1.4, 5.62, 0.86], [13.91, 12.4, 1.57], [1.58, 0.65, 3.43], [11.83, 11.45, 5.83], [1.39, 3.73, 2.23], [4.52, 3.0, 4.95], [14.64, 12.68, 8.14], [6.47, 13.94, 7.29], [3.98, 13.79, 11.88], [6.96, 5.18, 4.13], [2.19, 2.08, 12.39], [3.22, 14.23, 0.87], [7.89, 12.37, 4.28], [3.09, 8.99, 2.5], [13.85, 14.68, 4.79], [12.46, 5.95, 6.9], [2.93, 0.02, 6.92], [3.01, 8.41, 6.3], [5.08, 1.78, 9.85], [12.32, 6.21, 1.48], [6.32, 7.91, 9.19], [13.98, 8.33, 13.69], [6.21, 0.62, 3.17], [6.53, 12.56, 1.12], [10.56, 2.12, 5.4], [10.91, 9.9, 0.72], [0.4, 10.73, 4.6], [14.21, 4.17, 9.94], [5.2, 11.07, 14.72], [9.61, 3.27, 1.9], [10.68, 14.0, 2.98], [2.08, 13.14, 10.64], [5.01, 8.68, 12.47], [6.04, 3.63, 8.71], [8.38, 12.75, 6.6], [0.11, 6.91, 4.22], [0.35, 14.55, 11.33], [10.32, 0.93, 10.25], [0.07, 9.07, 0.86], [3.99, 12.32, 4.22], [5.62, 1.54, 14.3], [13.35, 8.49, 6.56], [0.21, 2.92, 13.29], [1.39, 11.57, 13.67], [11.93, 10.99, 12.75]], "Te": [[1.63, 12.1, 2.82], [7.56, 8.41, 12.75], [7.69, 13.86, 10.51], [9.69, 1.79, 14.66], [7.61, 6.42, 10.82], [0.97, 3.4, 6.6], [7.58, 2.83, 13.25], [6.39, 11.39, 10.21], [10.61, 6.51, 8.59], [7.92, 9.68, 8.21], [3.62, 5.32, 5.74], [0.56, 6.09, 8.6], [2.74, 1.63, 8.91], [14.67, 13.58, 13.8], [12.43, 1.76, 11.5], [13.31, 0.03, 8.13], [4.29, 7.09, 14.34], [12.59, 5.94, 11.15], [5.06, 7.43, 3.33], [1.3, 9.38, 8.07], [8.32, 5.36, 1.02], [8.37, 13.24, 13.15], [10.34, 10.42, 10.84], [6.39, 6.27, 6.43], [9.12, 7.66, 6.42], [9.15, 6.44, 3.49], [8.04, 2.68, 7.35], [10.79, 9.51, 3.24], [11.07, 13.36, 13.36], [8.08, 9.88, 3.77], [12.18, 3.1, 7.01], [2.14, 6.02, 12.29], [9.87, 3.32, 9.27], [0.58, 1.71, 0.74], [11.49, 14.16, 5.7], [5.09, 2.45, 1.82], [3.81, 4.0, 13.25], [11.28, 3.95, 12.78], [3.1, 5.88, 9.7], [4.73, 12.11, 8.11]]}}, "density": {"method": "The volume that VASP's r²SCAN+rVV10 gave after the learned potential's quench.", "known_error": "It was about 4% under the measured density in 32 chalcogenide glasses and films.", "g_per_cm3": 4.96}, "thermal_conductivity": {"method": "Calculated by the harmonic theory of Allen and Feldman, in r²SCAN+rVV10 without spin, by our plane-wave PAW DFT code. That relaxed the cell's atoms again at its volume, to 0.003 eV/Å, and found its force constants by perturbation theory, at 300 eV and Γ. They were interpolated to 4×4×4 wavevectors. The long-ranged forces of the Born charges are left out in this cell, where the filled and empty levels at that k-point, which may be a defect's, lie within 0.5 eV, and the levels there are smeared by 0.05 eV. A mode's diffusivity sums its couplings to the others by the heat flux, and we gave that sum's delta function a Gaussian's standard deviation of 0.31 meV, which is four spacings of the lower half of the modes. The modes have Bose–Einstein statistics, and the structure is frozen at every temperature. Anharmonicity, the long free paths of sound waves, any electrons' heat and a film's interfaces are left out.", "known_error": "It usually reads low, and it failed its check on changes. For about 35 chalcogenide glasses and films at room temperature, it gave a median of about 0.75 of the measured value, and 0.6 to 1.15 for eight in ten. Most bulk selenides read about 0.7, as did Ge₂Sb₂Te₅, the best-measured film, while one laboratory's films and two Te-rich glasses mostly read high. It followed the changes among bulk Ge–Ga–Se glasses, but among like tellurides it did worse than assuming none. Other temperatures are unchecked, and many such glasses soften or crystallise below 600 K.", "at_300_k_w_per_m_k": 0.136, "along_x_y_and_z_at_300_k_w_per_m_k": [0.134, 0.143, 0.129], "by_temperature_w_per_m_k": {"100 K": 0.128, "150 K": 0.133, "200 K": 0.134, "250 K": 0.135, "300 K": 0.136, "400 K": 0.136, "500 K": 0.136, "600 K": 0.136}}, "run_times": ["r²SCAN+rVV10 relaxation, perturbation theory and Allen–Feldman sums in our DFT code (100 atoms): 3,116 s on 16 vCPUs (AMD EPYC)."]}